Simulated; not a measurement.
{"material": "amorphous SiO₂/largely crystalline HfO₂ with an oxide layer of 50% B and 50% Lu", "family": "dipole layers between amorphous silica and largely crystalline hafnia", "design": {"dopant": "B", "codopant": "Lu", "share": 50}, "added_cations_1e14_per_cm2": {"B": 3.63, "Lu": 3.63}, "method": "Learned potentials made this structure. NEP89 quenched the two films, and PET-MAD relaxed them, and then, with every mass set to 25 u, melted the middle of the stack at 5000 K, held it at 3200 K for 4.5 ps, cooled it to 1400 K in 9 ps and then to 100 K, and relaxed it. r²SCAN at 500 eV (PAW, Γ point, dipole correction) then relaxed it for up to 12 steps, towards 0.12 eV/Å. Atoms tagged 0 stayed where the potentials put them, and those tagged 2 moved as one body. The undoped stacks' and crystalline oxides' values were calculated beforehand in the DFT code, with the same PAW files. A threshold shift is the vacuum step of a blank, which is the same stack with a layer of HfO₂, less this stack's.", "check_against_measurements": "This method missed its check: for six elements, differences between mean shifts were 0.32 V off, where 0.25 was allowed and predicting no change gives 0.44. That supports a large change's direction, and not its size. The other quantities are unchecked. No measured shift was compared for B. No measured shift was compared for Lu.", "limits": "There is no silicon channel, gate metal or fixed charge, and the layer was put at the interface by hand. The potentials have no explicit long-range electrostatics. PET-MAD's energies favour large dipoles more than r²SCAN's do, so it probably exaggerates differences between layers. The slab's free faces can set its gap. The melt's height is fixed by an assumed volume for each oxide, which the added thickness mostly repeats.", "note": "This is one small glass. Its step scatters from glass to glass by 0.6 to 1.2 V, depending on the layer, so only the mean of many is a prediction. A state's shares are as the DFT code divides it among the atoms, and another division would give other shares.", "zero_of_the_shifts": "The blank only adds HfO₂ to HfO₂, which should shift nothing, yet its vacuum step lies 0.26 ± 0.05 V from that of the stack with no layer, for an unknown cause. So the zero of these shifts is unsure by about that much, and those from the blank were mostly more negative than the measured ones. This layer's mean shift is negative from the blank and positive from the stack with no layer, so the calculation doesn't show which way it moves a threshold.", "threshold_shift_of_all_cells_V": {"mean": -0.141, "standard_error": 0.079, "cells": 125, "mean_from_the_stack_with_no_layer": 0.133}, "r2SCAN": {"vacuum_step_hafnia_less_silica_eV": -2.3, "slab_gap_eV": 3.873, "highest_filled_state_shares": {"O": 0.92, "Si": 0.02, "Hf": 0.01, "Lu": 0.04, "B": 0.01}, "lowest_empty_state_shares": {"O": 0.4, "Si": 0.0, "Hf": 0.6, "Lu": 0.0, "B": 0.0}, "threshold_shift_V": 0.882, "largest_force_left_eV_per_angstrom": 0.088, "dopants": {"B": {"effective_coordination_number": 2.96, "oxygen_bond_angstrom": 1.374, "share_of_its_oxygens_on_Si": 0.27, "share_of_its_oxygens_on_Hf": 0.45}, "Lu": {"effective_coordination_number": 5.8, "oxygen_bond_angstrom": 2.243, "share_of_its_oxygens_on_Si": 0.38, "share_of_its_oxygens_on_Hf": 0.57}}, "Si_O_Si_bridges": 44, "oxygens_on_one_Si": 9, "O_O_bonds": 0}, "structure_from_the_learned_potentials": {"cell_angstrom": [10.5, 10.5, 29.0], "elements": "O O O O O O Si O O O O O Si Si O O Si O O Si O O Si Si O O O Si O Si Si O O O O O Si O O O Si O O Si Si Si O Si Si Si Si Si O O Si Si O O O O O Si O O Si O O O O O O O Hf O Hf Hf O Hf Hf Hf O Hf O O O O O O O Hf Hf O Hf Hf O O O O Hf O O O Hf O O O O Hf O O O O O Hf O O O Hf Hf Hf O Hf O O O Hf Hf O O O O O O O O O O Hf Hf O O O Hf O Lu B O O O O O O O O O O B Lu B O Lu O Lu B", "tags": "11011101000011110100001111110101011001101010001011111001111110011000000121112121222212212121211121221121211211122111211112222122112212222121112211111111111111111111", "positions_angstrom": [[8.5, 3.415, 11.962], [4.124, 9.2, 12.882], [5.738, 10.232, 6.344], [5.792, 7.082, 13.937], [6.5, 1.485, 15.15], [4.571, 2.406, 9.772], [6.43, 6.566, 7.573], [0.918, 6.021, 11.826], [1.25, 0.537, 7.458], [0.655, 1.933, 5.337], [3.642, 8.702, 6.783], [6.142, 5.999, 9.094], [5.791, 5.522, 14.533], [4.928, 6.523, 10.09], [10.061, 1.31, 9.114], [6.075, 9.499, 14.077], [0.728, 7.141, 7.974], [2.146, 1.821, 9.575], [9.621, 7.134, 5.427], [8.644, 1.46, 8.312], [10.139, 5.967, 7.731], [3.02, 0.403, 5.665], [3.45, 3.563, 13.631], [0.647, 0.454, 13.687], [7.334, 8.615, 12.277], [7.025, 1.264, 11.785], [9.783, 8.061, 11.301], [0.85, 5.395, 13.325], [0.461, 9.756, 5.232], [5.675, 8.328, 12.801], [0.999, 1.764, 8.494], [4.157, 5.131, 10.472], [2.16, 6.698, 7.321], [1.007, 7.295, 9.528], [6.224, 3.737, 11.114], [4.944, 6.432, 6.858], [1.363, 0.512, 5.841], [7.811, 2.372, 9.425], [9.276, 7.696, 13.843], [7.773, 0.113, 8.086], [3.619, 1.125, 9.576], [8.379, 9.39, 5.915], [7.182, 4.783, 14.046], [7.14, 9.61, 6.972], [4.124, 10.233, 6.722], [3.674, 7.267, 7.493], [3.745, 3.128, 12.09], [10.28, 2.947, 6.322], [0.781, 7.467, 11.087], [8.628, 7.624, 12.333], [2.878, 9.728, 11.945], [7.407, 2.61, 11.007], [3.626, 2.287, 14.556], [0.056, 8.493, 7.378], [9.87, 8.713, 5.925], [4.643, 3.627, 10.853], [2.014, 0.346, 12.754], [1.905, 8.496, 11.605], [4.521, 4.736, 13.991], [8.206, 6.086, 12.059], [9.73, 0.196, 13.032], [9.252, 5.818, 6.375], [8.962, 2.128, 6.86], [5.27, 7.423, 11.4], [8.392, 4.716, 12.922], [9.746, 4.379, 5.731], [3.961, 7.389, 9.088], [6.796, 8.162, 7.636], [7.65, 5.815, 6.78], [4.055, 0.388, 8.215], [0.745, 3.134, 7.637], [3.584, 10.465, 10.694], [5.234, 6.622, 22.238], [0.447, 10.135, 17.123], [5.274, 0.5, 18.259], [10.494, 2.865, 16.059], [5.233, 2.738, 23.711], [8.737, 5.421, 17.676], [3.484, 4.034, 23.341], [2.003, 0.34, 18.392], [1.734, 2.738, 23.714], [6.985, 9.285, 23.339], [10.484, 0.255, 21.953], [6.984, 2.784, 21.757], [3.819, 9.848, 19.05], [5.236, 7.99, 23.709], [5.234, 10.43, 23.763], [3.712, 4.409, 18.008], [3.482, 2.783, 21.756], [1.914, 5.393, 18.025], [3.484, 9.284, 23.339], [6.841, 10.097, 19.078], [6.982, 4.034, 23.341], [10.498, 2.842, 19.701], [1.72, 1.503, 20.104], [1.674, 4.049, 19.528], [3.484, 0.256, 21.949], [0.66, 1.845, 14.527], [8.732, 6.62, 22.239], [10.487, 8.035, 21.753], [9.081, 8.991, 19.012], [8.742, 1.623, 19.992], [10.484, 9.282, 23.34], [0.235, 1.935, 17.911], [3.485, 5.507, 21.952], [8.636, 6.798, 20.118], [5.364, 1.746, 20.025], [1.733, 6.62, 22.237], [8.992, 4.094, 19.341], [1.991, 4.322, 13.633], [9.077, 4.21, 16.289], [8.734, 7.989, 23.71], [8.733, 10.431, 23.768], [7.039, 3.121, 19.552], [5.148, 7.015, 20.101], [0.948, 6.688, 14.326], [10.485, 2.782, 21.759], [7.187, 8.242, 19.639], [10.479, 7.743, 19.646], [3.622, 3.095, 19.598], [0.946, 9.756, 14.777], [5.235, 1.371, 22.238], [3.485, 8.033, 21.754], [1.734, 5.18, 23.764], [5.233, 5.18, 23.766], [5.226, 5.745, 18.263], [1.734, 1.37, 22.241], [8.735, 2.739, 23.714], [6.307, 7.544, 18.042], [5.316, 4.252, 19.892], [8.73, 5.18, 23.767], [6.982, 5.506, 21.951], [1.79, 6.705, 20.134], [6.987, 8.035, 21.753], [1.733, 7.988, 23.708], [6.986, 0.258, 21.951], [1.735, 10.43, 23.766], [3.313, 8.03, 19.652], [10.483, 4.034, 23.343], [3.37, 6.927, 17.976], [6.931, 4.664, 18.135], [6.868, 1.886, 17.591], [8.736, 1.372, 22.242], [10.482, 5.506, 21.953], [6.31, 8.185, 15.957], [7.306, 1.75, 16.189], [5.615, 5.908, 16.107], [8.257, 9.293, 16.282], [0.04, 6.325, 18.202], [3.556, 1.732, 18.12], [2.599, 10.406, 16.358], [1.276, 4.284, 16.577], [5.239, 9.947, 16.59], [9.882, 4.726, 13.627], [10.252, 7.871, 15.952], [1.47, 9.134, 19.396], [10.369, 7.446, 14.663], [7.707, 0.343, 13.472], [1.304, 10.057, 16.046], [8.676, 1.598, 16.074], [4.4, 0.385, 14.851], [8.188, 6.975, 16.461], [8.875, 0.295, 17.912], [8.934, 8.111, 16.258]]}, "structure_after_r2SCAN": {"cell_angstrom": [10.5, 10.5, 29.0], "elements": "O O O O O O Si O O O O O Si Si O O Si O O Si O O Si Si O O O Si O Si Si O O O O O Si O O O Si O O Si Si Si O Si Si Si Si Si O O Si Si O O O O O Si O O Si O O O O O O O Hf O Hf Hf O Hf Hf Hf O Hf O O O O O O O Hf Hf O Hf Hf O O O O Hf O O O Hf O O O O Hf O O O O O Hf O O O Hf Hf Hf O Hf O O O Hf Hf O O O O O O O O O O Hf Hf O O O Hf O Lu B O O O O O O O O O O B Lu B O Lu O Lu B", "tags": "11011101000011110100001111110101011001101010001011111001111110011000000121112121222212212121211121221121211211122111211112222122112212222121112211111111111111111111", "positions_angstrom": [[8.624, 3.389, 11.822], [4.354, 9.218, 12.855], [5.738, 10.232, 6.344], [5.961, 6.966, 13.84], [6.668, 1.351, 15.127], [4.569, 2.508, 9.627], [6.43, 6.566, 7.573], [1.191, 5.941, 11.731], [1.25, 0.537, 7.458], [0.655, 1.933, 5.337], [3.642, 8.702, 6.783], [6.142, 5.999, 9.094], [5.985, 5.385, 14.396], [4.948, 6.536, 10.08], [10.058, 1.314, 9.117], [6.317, 9.368, 14.043], [0.728, 7.141, 7.974], [2.147, 1.771, 9.587], [9.621, 7.134, 5.427], [8.644, 1.46, 8.312], [10.139, 5.967, 7.731], [3.02, 0.403, 5.665], [3.609, 3.434, 13.552], [0.794, 0.323, 13.575], [7.539, 8.547, 12.202], [7.118, 1.252, 11.765], [10.089, 8.078, 11.426], [1.064, 5.31, 13.223], [0.461, 9.756, 5.232], [5.88, 8.264, 12.745], [0.999, 1.764, 8.494], [4.199, 5.158, 10.53], [2.16, 6.698, 7.321], [1.051, 7.304, 9.506], [6.265, 3.704, 11.109], [4.944, 6.432, 6.858], [1.363, 0.512, 5.841], [7.794, 2.382, 9.379], [9.412, 7.58, 13.86], [7.773, 0.113, 8.086], [3.663, 1.176, 9.548], [8.379, 9.39, 5.915], [7.399, 4.71, 13.916], [7.14, 9.61, 6.972], [4.124, 10.233, 6.722], [3.674, 7.267, 7.493], [3.81, 3.018, 11.997], [10.28, 2.947, 6.322], [1.032, 7.424, 11.076], [8.849, 7.582, 12.313], [3.113, 9.693, 11.874], [7.459, 2.6, 10.963], [3.805, 2.156, 14.472], [0.056, 8.493, 7.378], [9.87, 8.713, 5.925], [4.691, 3.632, 10.799], [2.156, 0.227, 12.672], [2.251, 8.392, 11.494], [4.732, 4.582, 13.851], [8.438, 6.062, 11.944], [9.875, 0.12, 12.912], [9.252, 5.818, 6.375], [8.962, 2.128, 6.86], [5.394, 7.452, 11.344], [8.598, 4.679, 12.788], [9.746, 4.379, 5.731], [3.961, 7.389, 9.088], [6.796, 8.162, 7.636], [7.65, 5.815, 6.78], [4.055, 0.388, 8.215], [0.745, 3.134, 7.637], [3.806, 10.548, 10.699], [5.491, 6.308, 22.125], [0.678, 9.87, 17.048], [5.524, 0.213, 18.189], [10.713, 2.635, 15.987], [5.49, 2.424, 23.599], [8.968, 5.175, 17.566], [3.74, 3.72, 23.229], [2.253, 0.049, 18.278], [1.991, 2.424, 23.601], [7.242, 8.971, 23.226], [10.741, -0.059, 21.84], [7.24, 2.47, 21.644], [4.06, 9.558, 18.941], [5.493, 7.676, 23.596], [5.49, 10.116, 23.651], [3.961, 4.126, 17.923], [3.738, 2.469, 21.644], [2.173, 5.12, 17.955], [3.74, 8.97, 23.226], [7.073, 9.8, 19.013], [7.238, 3.72, 23.228], [10.749, 2.567, 19.596], [1.967, 1.191, 19.99], [1.926, 3.752, 19.444], [3.74, -0.058, 21.837], [0.854, 1.707, 14.412], [8.988, 6.306, 22.126], [10.744, 7.721, 21.64], [9.331, 8.716, 18.944], [9.009, 1.32, 19.898], [10.741, 8.968, 23.228], [0.459, 1.668, 17.812], [3.742, 5.193, 21.839], [8.89, 6.49, 20.002], [5.598, 1.451, 19.941], [1.99, 6.306, 22.124], [9.232, 3.798, 19.228], [2.177, 4.233, 13.61], [9.309, 3.986, 16.164], [8.991, 7.675, 23.597], [8.99, 10.117, 23.656], [7.293, 2.847, 19.441], [5.405, 6.71, 19.997], [1.147, 6.62, 14.202], [10.741, 2.468, 21.646], [7.439, 7.945, 19.539], [10.73, 7.456, 19.531], [3.876, 2.802, 19.49], [1.027, 9.608, 14.666], [5.492, 1.057, 22.126], [3.742, 7.719, 21.642], [1.99, 4.866, 23.652], [5.49, 4.866, 23.653], [5.48, 5.46, 18.135], [1.99, 1.056, 22.128], [8.992, 2.426, 23.601], [6.554, 7.269, 17.948], [5.575, 3.955, 19.787], [8.987, 4.866, 23.655], [7.239, 5.192, 21.839], [2.047, 6.406, 20.024], [7.244, 7.721, 21.641], [1.99, 7.675, 23.595], [7.243, -0.056, 21.838], [1.991, 10.116, 23.654], [3.57, 7.736, 19.539], [10.739, 3.72, 23.23], [3.622, 6.651, 17.87], [7.176, 4.376, 18.012], [7.132, 1.616, 17.551], [8.992, 1.058, 22.129], [10.738, 5.192, 21.841], [6.53, 7.98, 15.869], [7.529, 1.533, 16.137], [5.83, 5.711, 15.987], [8.464, 9.055, 16.285], [0.286, 6.028, 18.105], [3.811, 1.447, 18.008], [2.785, 10.197, 16.184], [1.519, 4.008, 16.526], [5.44, 9.719, 16.506], [10.086, 4.658, 13.474], [10.477, 7.674, 15.925], [1.729, 8.826, 19.269], [10.56, 7.327, 14.61], [7.873, 0.292, 13.395], [1.477, 9.845, 15.922], [8.888, 1.352, 15.974], [4.597, 0.246, 14.778], [8.424, 6.73, 16.377], [9.118, 0.042, 17.855], [9.152, 7.883, 16.22]]}, "run_times": ["melt and quench of 2 cells with the learned potential PET-MAD, 64 runs (164 atoms): 3,859 to 5,714 s each on 4 vCPUs (AMD EPYC, Intel Xeon).", "r²SCAN relaxation, 127 runs (164 atoms): 118 to 786 s each on 16 vCPUs (AMD EPYC, Intel Xeon).", "HSE06 single point, 4 runs (164 atoms): 453 to 815 s each on 16 vCPUs (AMD EPYC, Intel Xeon)."]}